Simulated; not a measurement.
{"fragment": "CHCHCHCCCHO", "formula": "C6H4O", "face": "Rh(211)", "about": "Part of a network of reactions for the thermal atomic layer deposition of Rh on itself. The slab was cut from the crystal at rev-vdW-DF2's lattice (a = 3.811 Å), and is 8.4 Å thick, with its lowest 50% of atoms held. It has (111) terraces three atoms wide, between (100) steps. In rev-vdW-DF2's tests of this slab with Cl, CO and an adatom, a finer k-mesh than the energies' moved an energy of adsorption by up to 0.02 eV (1.3%), a wider cell (where the site was the same) by 0.006 eV (0.4%), and more held layers by 0.03 eV (1.7%), where the percentages are of those energies' mean size. The clean slab has no moment in rev-vdW-DF2, but r²SCAN+rVV10 has a magnetic state that is 2 meV an atom lower, which isn't used.", "method": "Plane-wave PAW DFT. rev-vdW-DF2 made the structures and vibrations, from starts that learned potentials proposed, and r²SCAN+rVV10, optB88-vdW and RPBE are single points on those structures. optB88-vdW is close kin to rev-vdW-DF2, so their agreement shows little, and RPBE has no dispersion, so it binds large fragments too weakly. A star marks what is adsorbed. Each fragment is alone in its cell on a clean face, where a film that grows is crowded and rough. Energies are electronic, with no zero-point energy unless they say so. The slab is Rh72, with its lowest 36 atoms held, in a cell of 1.07 nm² by 25 Å, with a dipole correction. Its k-mesh is 2×2 shifted for structures and 3×3 for energies, which are extrapolated from a Gaussian smearing of 0.2 eV. Each energy had a search for lower electronic states. rev-vdW-DF2's also tested for a magnet, and the other methods have spin only where it found one. Free molecules and solids were relaxed in rev-vdW-DF2 too, in cells and meshes of their own, and each method has one cutoff for them and the slab. Atoms count as bonded within 1.22 times the sum of their covalent radii plus 0.1 Å, and hollows of different stacking aren't told apart. Wavenumbers are with the slab held still, so by the reduced mass the stretch of a bond to one of its atoms is too low, by up to about half where that atom is much the lighter.", "search": "The learned potential PET-MAD relaxed 112 starts, which were made by docking it at random sites. It then tried 96 changes to the lowest. Another learned potential relaxed 144 more starts. DFT relaxed 5 of the proposed structures.", "known_errors": ["Against 9 binding energies of H, O and small molecules on Ru, Rh and Ir, derived from measurements, the mean absolute error was 0.33 eV (29% of the mean size) in rev-vdW-DF2, 0.49 (43%) in r²SCAN+rVV10, 0.33 (29%) in optB88-vdW and 0.29 (25%) in RPBE. In rev-vdW-DF2, all of them were too strong. RPBE's error is mostly that of NH₃ and two alkanes, which it binds too weakly or not at all. In rev-vdW-DF2, 7 differences between them of over 0.2 eV (0.61 on average) were 25% off, and 100% had the right sign. So rev-vdW-DF2 missed our pass mark (0.2 eV and 25%, with differences under 50% off and 85% right in sign). Trends between faces are barely tested. No measured case had a halogen, a precursor or a large ligand, or was on Mo or a compound.", "A random 75 early fragments were searched again, about three times as hard and from another seed. In rev-vdW-DF2 that found a state over 0.1 eV lower (3% of a mean formation energy) in 6 of them, by at most 0.8 eV. The larger ones among them had had about 50 to 65 starts on PET-MAD, where later ones have 112."], "first_starts_that_became_something_else_on_PET-MAD": {"CHCHCHCCCO* + H*": 2, "cyclo[C(CHO)CCHCHCH]*": 2, "CCHCHCCCHO* + H*": 1, "cyclo[CH(C)CH(CCHO)CH]*": 1, "others": 3}, "formation_energy_eV": {"reaction": "6 CH4(g) + H2O(g) → CHCHCHCCCHO* + 11 H2(g)", "rev-vdW-DF2": 5.91, "r²SCAN+rVV10": 6.5, "optB88-vdW": 6.03, "RPBE": 8.66, "range": "2.75 eV, 41% of their mean size (0.59 eV without RPBE)", "signs": "agree"}, "in_rev-vdW-DF2": {"bonded": "C to 2 Rh (×3); C to 1 Rh (×2); O to 1 Rh", "bonds_to_the_slab_Å": {"C1–Rh(s)": [2.07, 2.08], "C3–Rh(s)": [2.28], "C5–Rh(s)": [2.17], "C7–Rh(s)": [2.02, 2.12], "C8–Rh(s)": [2.04, 2.19], "O11–Rh(s)": [2.15]}, "own_bonds_Å": {"C1–C3": 1.47, "C3–C5": 1.46, "C5–C7": 1.43, "C7–C8": 1.44, "C8–C9": 1.44, "C9–O11": 1.26}, "bader_charge_e": -0.85, "bader_charges_e": {"C1": -0.23, "C3": -0.07, "C5": -0.06, "C7": -0.19, "C8": -0.22, "C9": 0.82, "O11": -1.05}, "work_function_eV": {"clean": 5.15, "with_it": 4.56}, "d_band_centre_of_the_bonded_atoms_when_clean_eV": -1.77, "largest_move_of_a_slab_atom_Å": 0.16, "wavenumbers_cm-1": "111 156 206 244 262 283 309 333 346 418 427 477 552 597 692 730 781 852 874 879 974 1100 1152 1163 1252 1310 1318 1395 1431 2708 2904 2970 3004", "poses_and_their_eV_above_it_on_the_structures_mesh": [["C to 2 Rh (×3); C to 1 Rh (×2); O to 1 Rh", 0.0], ["C to 2 Rh (×3); C to 1 Rh (×2); O to 1 Rh", 0.1], ["C to 3 Rh; C to 1 Rh (×3); C to 2 Rh (×2); O to 1 Rh", 0.14], ["C to 2 Rh (×3); O to 1 Rh", 0.23], ["C to 2 Rh (×3); C to 1 Rh (×2)", 0.29]], "structure_Å": "C1 0.00 0.00 0.53; H2 -0.47 0.89 1.02; C3 -0.28 -1.19 1.35; H4 -0.86 -0.99 2.27; C5 0.64 -2.32 1.49; H6 0.67 -2.80 2.47; C7 1.65 -2.63 0.53; C8 2.88 -3.37 0.53; C9 3.89 -3.36 1.57; H10 3.56 -3.40 2.62; O11 5.13 -3.33 1.37; Rh(s) -0.72 -0.25 -1.40; Rh(s) 1.67 0.58 -0.57; Rh(s) -2.02 -1.94 0.08; Rh(s) -0.08 -3.76 0.04; Rh(s) 1.41 -1.95 -1.36; Rh(s) 3.50 -3.64 -1.40; Rh(s) 2.11 -5.35 0.04; Rh(s) 5.91 -2.82 -0.58"}, "run_times": ["a search for a fragment's poses with the learned potential PET-MAD (83 atoms): 768 s on 16 vCPUs (Intel Xeon).", "relaxations with a learned potential, and not DFT (83 atoms): 41 s on one shared H100.", "rev-vdW-DF2 relaxation of a slab, 6 runs (72 to 83 atoms): 34 to 221 s each on 16 vCPUs (AMD EPYC, Intel Xeon).", "rev-vdW-DF2 single point on a slab, with a search for lower electronic states, 3 runs (72 to 83 atoms): 25 to 500 s each on 16 vCPUs (AMD EPYC, Intel Xeon).", "r²SCAN+rVV10 single point on a slab, with a search for lower electronic states, 2 runs (72 to 83 atoms): 122 to 381 s each on 16 vCPUs (AMD EPYC, Intel Xeon).", "optB88-vdW single point on a slab, with a search for lower electronic states, 2 runs (72 to 83 atoms): 38 to 73 s each on 16 vCPUs (AMD EPYC).", "RPBE single point on a slab, with a search for lower electronic states, 2 runs (72 to 83 atoms): 29 to 77 s each on 16 vCPUs (AMD EPYC, Intel Xeon).", "rev-vdW-DF2 force constants of an adsorbate by finite differences in the DFT code, 2 runs (83 atoms): 588 to 660 s each on 16 vCPUs (AMD EPYC)."]}